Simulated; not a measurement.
{"material": "amorphous SiO₂/largely crystalline HfO₂ with an oxide layer of 75% W and 25% Yb", "family": "dipole layers between amorphous silica and largely crystalline hafnia", "design": {"dopant": "W", "codopant": "Yb", "share": 25}, "added_cations_1e14_per_cm2": {"W": 5.44, "Yb": 1.81}, "method": "Learned potentials made this structure. NEP89 quenched the two films, and PET-MAD relaxed them, and then, with every mass set to 25 u, melted the middle of the stack at 5000 K, held it at 3200 K for 4.5 ps, cooled it to 1400 K in 9 ps and then to 100 K, and relaxed it. r²SCAN in VASP at 420 eV (PAW, Γ point, dipole correction) then relaxed it for up to 12 steps, towards 0.12 eV/Å. Atoms tagged 0 stayed where the potentials put them, and those tagged 2 moved as one body. A threshold shift is the vacuum step of a blank, which is the same stack with a layer of HfO₂, less this stack's. The learned potential is poor for open 4f shells, so it melted Lu in place of Yb, and only the DFT relaxation tells the two apart. There Yb is trivalent, with its 4f electrons held in the core, so their levels are left out of the gap. Our DFT code has no PAW file of Eu, Gd or Yb with 4f in the core, so VASP calculated these cells. The undoped ones are our DFT code's.", "check_against_measurements": "This method missed its check: for six elements, differences between mean shifts were 0.32 V off, where 0.25 was allowed and predicting no change gives 0.44. That supports a large change's direction, and not its size. The other quantities are unchecked. No measured shift was compared for W. No measured shift was compared for Yb.", "limits": "There is no silicon channel, gate metal or fixed charge, and the layer was put at the interface by hand. The potentials have no explicit long-range electrostatics. PET-MAD's energies favour large dipoles more than r²SCAN's do, so it probably exaggerates differences between layers. The slab's free faces can set its gap. The melt's height is fixed by an assumed volume for each oxide, which the added thickness mostly repeats.", "note": "This is one small glass. Its step scatters from glass to glass by 0.6 to 1.2 V, depending on the layer, so only the mean of many is a prediction. A state's shares are of its weight inside VASP's PAW spheres, and another division would give other shares.", "zero_of_the_shifts": "The blank only adds HfO₂ to HfO₂, which should shift nothing, yet its vacuum step lies 0.26 ± 0.05 V from that of the stack with no layer, for an unknown cause. So the zero of these shifts is unsure by about that much, and those from the blank were mostly more negative than the measured ones. This layer's mean shift is negative from the blank and positive from the stack with no layer, so the calculation doesn't show which way it moves a threshold.", "threshold_shift_of_all_cells_V": {"mean": -0.183, "standard_error": 0.09, "cells": 126, "mean_from_the_stack_with_no_layer": 0.083}, "r2SCAN": {"vacuum_step_hafnia_less_silica_eV": -0.624, "slab_gap_eV": 3.013, "highest_filled_state_shares": {"Si": 0.0, "O": 0.93, "Hf": 0.07, "W": 0.0, "Yb": 0.0}, "lowest_empty_state_shares": {"Si": 0.0, "O": 0.23, "Hf": 0.07, "W": 0.69, "Yb": 0.01}, "threshold_shift_V": -0.617, "largest_force_left_eV_per_angstrom": 0.151, "dopants": {"W": {"effective_coordination_number": 4.11, "oxygen_bond_angstrom": 1.815, "share_of_its_oxygens_on_Si": 0.24, "share_of_its_oxygens_on_Hf": 0.56}, "Yb": {"effective_coordination_number": 5.39, "oxygen_bond_angstrom": 2.19, "share_of_its_oxygens_on_Si": 0.5, "share_of_its_oxygens_on_Hf": 0.5}}, "Si_O_Si_bridges": 42, "oxygens_on_one_Si": 12, "O_O_bonds": 0}, "structure_from_the_learned_potentials": {"cell_angstrom": [10.5, 10.5, 30.0], "elements": "Si Si O O O O Si Si O Si Si Si O O Si O O O O O Si Si Si O Si Si O O Si Si O Si O O O O O Si Si O O O O O O O O O O O Si O Si O O O Si O O O Si O O O O O O O O Si Si O O O O O Hf Hf Hf O O O Hf O O O O O Hf O Hf O Hf O O O O Hf O O Hf O Hf Hf Hf O O Hf Hf O Hf O O O O O Hf O O O O O Hf Hf Hf O Hf O Hf O O O O O O Hf O O O O O Hf O Hf O O O O O O O O O O W O W O O W W O W O W O O O Yb O O Yb O", "tags": "11101110100010000010101010011111000100001110011001001010010111100110010111211111121212222121212112221222111211222212111221212112221111222222112111111111111111111111111111111", "positions_angstrom": [[1.478, 9.742, 18.277], [8.06, 1.054, 8.962], [1.948, 5.687, 9.375], [2.651, 1.291, 7.04], [4.686, 9.668, 13.249], [9.969, 8.43, 13.847], [1.276, 8.41, 10.872], [8.625, 1.405, 5.93], [9.617, 1.238, 12.413], [2.862, 2.906, 6.97], [1.826, 6.92, 8.323], [10.411, 3.842, 5.881], [0.832, 7.223, 11.92], [6.499, 3.457, 7.204], [7.624, 4.631, 7.248], [4.256, 3.054, 6.049], [7.015, 5.874, 6.424], [8.949, 10.359, 5.508], [6.098, 6.66, 11.557], [7.37, 8.236, 5.382], [10.242, 0.615, 11.056], [3.783, 0.12, 7.077], [2.996, 4.529, 9.706], [3.461, 9.398, 6.046], [10.045, 7.042, 12.96], [7.291, 8.768, 8.588], [8.755, 1.414, 7.574], [8.704, 6.899, 12.052], [7.794, 3.876, 10.047], [5.891, 10.012, 12.149], [6.407, 0.964, 12.346], [5.385, 5.274, 11.244], [2.096, 7.242, 5.177], [6.136, 8.044, 7.698], [7.091, 1.838, 5.444], [2.558, 3.579, 10.951], [9.135, 4.276, 6.793], [0.604, 6.722, 5.664], [6.324, 7.329, 6.235], [3.176, 3.6, 8.429], [1.615, 1.933, 12.832], [0.352, 9.652, 11.307], [7.363, 2.369, 9.554], [7.843, 4.937, 8.812], [9.776, 2.42, 5.299], [7.625, 7.989, 9.936], [1.18, 8.073, 9.278], [1.421, 3.504, 6.464], [3.222, 7.095, 7.5], [8.924, 3.72, 11.132], [3.409, 7.758, 6.022], [8.639, 8.682, 7.629], [7.396, 7.62, 11.478], [4.869, 7.239, 5.513], [2.824, 8.917, 10.947], [10.0, 7.893, 5.399], [8.78, 8.806, 5.981], [5.214, 9.718, 10.705], [7.026, 10.352, 8.836], [2.357, 8.986, 14.757], [2.134, 2.047, 11.261], [9.96, 5.785, 13.999], [3.309, 1.015, 10.804], [5.224, 0.85, 6.853], [3.758, 9.966, 8.538], [0.84, 1.61, 10.401], [4.398, 5.292, 9.987], [0.204, 5.249, 5.044], [0.657, 6.54, 7.282], [3.727, 10.052, 10.184], [5.748, 2.313, 6.332], [9.098, 0.432, 9.99], [4.099, 6.864, 14.116], [6.416, 1.036, 18.923], [8.023, 2.494, 24.951], [6.516, 2.542, 21.319], [3.708, 5.007, 17.872], [5.275, 4.226, 20.808], [6.883, 7.781, 20.2], [0.321, 9.821, 17.111], [2.019, 5.172, 14.18], [2.773, 5.999, 24.944], [0.176, 7.753, 20.736], [10.465, 2.497, 24.894], [4.844, 6.583, 17.714], [8.025, 5.993, 24.946], [2.766, 9.498, 24.948], [10.419, 7.75, 22.937], [9.17, 7.746, 24.523], [6.122, 8.886, 18.52], [6.583, 9.494, 23.423], [1.397, 2.412, 21.289], [9.17, 0.743, 24.526], [6.153, 4.205, 19.071], [7.696, 4.241, 23.134], [1.353, 0.689, 19.158], [6.362, 9.54, 21.21], [3.917, 0.745, 24.524], [5.169, 0.744, 22.939], [7.698, 0.742, 23.138], [7.885, 4.628, 18.235], [5.17, 7.743, 22.937], [3.917, 7.747, 24.521], [3.919, 4.246, 24.525], [5.397, 2.826, 15.765], [6.94, 3.735, 16.635], [2.907, 9.686, 17.56], [1.333, 5.999, 23.418], [0.098, 0.864, 20.842], [4.458, 4.874, 12.498], [6.583, 5.993, 23.422], [7.697, 7.745, 23.136], [5.169, 4.244, 22.94], [10.42, 0.745, 22.938], [9.183, 4.98, 19.903], [10.466, 5.998, 24.891], [4.796, 10.262, 17.781], [1.961, 5.369, 17.115], [1.096, 8.392, 19.091], [2.447, 7.749, 23.129], [2.448, 0.748, 23.132], [8.793, 7.93, 20.453], [6.582, 2.491, 23.424], [0.56, 5.204, 15.785], [1.33, 9.498, 23.418], [0.862, 9.549, 21.369], [5.454, 0.903, 20.856], [10.461, 9.498, 24.893], [1.334, 2.497, 23.42], [2.772, 2.498, 24.949], [6.279, 6.086, 21.176], [9.15, 0.141, 19.564], [3.507, 4.598, 19.829], [3.996, 0.57, 19.474], [5.208, 9.494, 24.891], [9.17, 4.242, 24.521], [5.214, 2.494, 24.897], [5.216, 5.998, 24.897], [8.018, 9.494, 24.956], [2.448, 4.247, 23.134], [4.078, 2.475, 20.998], [2.808, 2.404, 19.491], [10.42, 4.243, 22.935], [6.425, 7.426, 16.927], [6.482, 4.113, 11.06], [6.453, 3.37, 14.115], [3.716, 2.932, 17.736], [3.74, 2.965, 14.309], [7.065, 8.917, 12.371], [0.845, 5.846, 21.232], [5.283, 0.974, 16.317], [4.487, 4.814, 15.808], [9.302, 4.941, 16.65], [9.077, 2.852, 14.179], [3.706, 4.73, 14.155], [8.808, 2.74, 18.396], [4.004, 8.57, 14.534], [10.472, 0.348, 14.838], [9.443, 2.616, 21.015], [0.146, 1.917, 14.07], [10.495, 4.093, 20.716], [8.227, 0.555, 16.78], [8.154, 1.104, 18.396], [0.978, 3.693, 19.285], [10.083, 8.858, 15.689], [7.494, 6.623, 18.441], [6.85, 6.44, 15.329], [5.001, 8.816, 16.035], [7.942, 4.761, 14.945], [8.462, 8.54, 16.214], [0.364, 7.328, 16.054], [7.688, 2.524, 12.526], [0.826, 3.085, 15.26]]}, "structure_after_r2SCAN": {"cell_angstrom": [10.5, 10.5, 30.0], "elements": "Si Si O O O O Si Si O Si Si Si O O Si O O O O O Si Si Si O Si Si O O Si Si O Si O O O O O Si Si O O O O O O O O O O O Si O Si O O O Si O O O Si O O O O O O O O Si Si O O O O O Hf Hf Hf O O O Hf O O O O O Hf O Hf O Hf O O O O Hf O O Hf O Hf Hf Hf O O Hf Hf O Hf O O O O O Hf O O O O O Hf Hf Hf O Hf O Hf O O O O O O Hf O O O O O Hf O Hf O O O O O O O O O O W O W O O W W O W O W O O O Yb O O Yb O", "tags": "11101110100010000010101010011111000100001110011001001010010111100110010111211111121212222121212112221222111211222212111221212112221111222222112111111111111111111111111111111", "positions_angstrom": [[2.383, 10.078, 18.313], [8.037, 1.086, 8.976], [2.041, 5.724, 9.387], [2.651, 1.291, 7.04], [4.978, 9.915, 13.349], [10.43, 8.638, 13.966], [1.366, 8.54, 10.814], [8.625, 1.405, 5.93], [9.858, 1.355, 12.514], [2.862, 2.906, 6.97], [1.826, 6.92, 8.323], [10.411, 3.842, 5.881], [0.993, 7.38, 11.891], [6.499, 3.457, 7.204], [7.624, 4.631, 7.248], [4.256, 3.054, 6.049], [7.015, 5.874, 6.424], [8.949, 10.359, 5.508], [6.318, 6.734, 11.574], [7.37, 8.236, 5.382], [10.317, 0.768, 11.074], [3.783, 0.12, 7.077], [3.14, 4.6, 9.679], [3.461, 9.398, 6.046], [10.326, 7.272, 13.048], [7.291, 8.768, 8.588], [8.755, 1.414, 7.574], [8.901, 7.136, 12.232], [7.825, 3.837, 10.015], [6.076, 10.218, 12.135], [6.631, 1.172, 12.29], [5.561, 5.369, 11.234], [2.096, 7.242, 5.177], [6.136, 8.044, 7.698], [7.091, 1.838, 5.444], [2.733, 3.687, 10.944], [9.135, 4.276, 6.793], [0.604, 6.722, 5.664], [6.324, 7.329, 6.235], [3.176, 3.6, 8.429], [1.917, 2.092, 12.805], [0.408, 9.774, 11.188], [7.269, 2.406, 9.459], [7.843, 4.937, 8.812], [9.776, 2.42, 5.299], [7.747, 8.037, 9.941], [1.244, 8.127, 9.24], [1.421, 3.504, 6.464], [3.222, 7.095, 7.5], [9.033, 3.622, 11.008], [3.409, 7.758, 6.022], [8.639, 8.682, 7.629], [7.586, 7.744, 11.52], [4.869, 7.239, 5.513], [2.907, 9.036, 10.926], [10.0, 7.893, 5.399], [8.78, 8.806, 5.981], [5.305, 9.868, 10.748], [7.026, 10.352, 8.836], [2.929, 9.1, 15.096], [2.284, 2.166, 11.199], [10.417, 5.997, 14.052], [3.426, 1.137, 10.694], [5.224, 0.85, 6.853], [3.758, 9.966, 8.538], [0.937, 1.744, 10.415], [4.563, 5.348, 9.965], [0.204, 5.249, 5.044], [0.657, 6.54, 7.282], [3.825, 10.143, 10.171], [5.748, 2.313, 6.332], [9.078, 0.642, 10.092], [4.75, 7.108, 14.226], [7.402, 1.305, 19.004], [9.142, 2.836, 25.02], [7.579, 2.844, 21.416], [4.344, 5.39, 17.952], [6.287, 4.566, 20.907], [7.903, 8.114, 20.293], [1.182, 10.064, 17.177], [2.64, 5.43, 14.305], [3.893, 6.341, 25.014], [1.205, 8.103, 20.82], [11.584, 2.839, 24.963], [5.572, 6.877, 17.857], [9.144, 6.335, 25.015], [3.886, 9.84, 25.018], [11.538, 8.092, 23.006], [10.289, 8.088, 24.593], [6.986, 9.166, 18.647], [7.702, 9.836, 23.493], [2.49, 2.693, 21.357], [10.29, 1.085, 24.595], [7.217, 4.364, 19.263], [8.815, 4.583, 23.203], [2.311, 1.018, 19.208], [7.451, 9.89, 21.296], [5.036, 1.088, 24.593], [6.288, 1.086, 23.008], [8.817, 1.084, 23.207], [8.802, 4.95, 18.332], [6.289, 8.086, 23.006], [5.036, 8.089, 24.59], [5.039, 4.588, 24.594], [6.035, 3.173, 16.103], [7.657, 4.068, 16.787], [3.821, 10.067, 17.613], [2.453, 6.341, 23.487], [1.141, 1.184, 20.923], [4.676, 4.983, 12.515], [7.702, 6.335, 23.492], [8.816, 8.088, 23.205], [6.288, 4.587, 23.01], [11.54, 1.088, 23.007], [10.219, 5.354, 19.94], [11.585, 6.34, 24.96], [5.711, 10.553, 17.892], [2.58, 5.644, 17.168], [2.085, 8.725, 19.163], [3.566, 8.092, 23.199], [3.568, 1.091, 23.201], [9.827, 8.25, 20.484], [7.702, 2.834, 23.493], [1.198, 5.512, 15.81], [2.45, 9.841, 23.488], [1.925, 9.887, 21.445], [6.508, 1.24, 20.944], [11.58, 9.841, 24.962], [2.453, 2.84, 23.49], [3.891, 2.84, 25.019], [7.345, 6.411, 21.26], [10.168, 0.501, 19.67], [4.515, 4.878, 19.904], [4.991, 0.933, 19.57], [6.327, 9.836, 24.96], [10.29, 4.585, 24.59], [6.333, 2.836, 24.967], [6.335, 6.34, 24.966], [9.138, 9.837, 25.026], [3.567, 4.59, 23.203], [5.146, 2.808, 21.115], [3.841, 2.727, 19.657], [11.539, 4.586, 23.004], [7.17, 7.707, 17.07], [6.635, 4.181, 11.113], [6.842, 3.79, 14.261], [4.65, 3.334, 17.789], [4.244, 3.163, 14.651], [7.225, 9.092, 12.322], [1.921, 6.209, 21.29], [6.185, 1.293, 16.47], [5.13, 5.177, 15.953], [9.981, 5.187, 16.663], [9.45, 3.083, 14.198], [4.325, 4.899, 14.316], [9.772, 3.118, 18.509], [4.594, 8.789, 14.742], [11.016, 0.55, 14.888], [10.534, 2.965, 21.104], [0.529, 2.141, 14.093], [11.524, 4.472, 20.78], [9.23, 0.942, 16.865], [9.146, 1.46, 18.499], [2.042, 4.041, 19.371], [10.764, 9.15, 15.79], [8.308, 6.91, 18.538], [7.566, 6.795, 15.441], [5.791, 9.102, 16.115], [8.514, 5.042, 15.032], [9.16, 8.901, 16.424], [0.961, 7.549, 16.123], [7.939, 2.698, 12.663], [1.273, 3.324, 15.218]]}, "run_times": ["melt and quench of 2 cells with the learned potential PET-MAD, 64 runs (173 atoms): 2,274 to 6,916 s each on 4 vCPUs (AMD EPYC, Intel Xeon).", "r²SCAN relaxation in VASP, 128 runs (173 atoms): 1,358 to 14,206 s each on 16 vCPUs (AMD EPYC, Intel Xeon).", "HSE06 single point in VASP, 4 runs (173 atoms): 2,264 to 3,886 s each on 16 vCPUs (AMD EPYC, Intel Xeon)."]}